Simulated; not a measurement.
{"formula": "AgTi3S6", "space_group": "P-31c", "property": "band gap", "method": {"name": "HSE06, without phonons or spin–orbit coupling", "program": "dft", "known_error": "In our tests HSE06 closed several narrow gaps, of up to 0.3 eV, and an optical one of 0.75 eV. A zero can also be false where the real crystal has a lower symmetry."}, "notes": ["The calculation keeps the crystal's symmetry, so it could miss a gap that needs orbitals or charges to order, or atoms to pair."], "structure": {"cell": {"a": 5.95, "c": 12.779}, "sites": [["Ag", "2c", "1/3", "2/3", 0.25], ["Ti", "2b", 0, 0, 0], ["Ti", "4f", "1/3", "2/3", -0.0018], ["S", "12i", 0.0032, 0.3329, 0.6112]], "relaxed_in": "r²SCAN", "starting_structure": "a calculated one from the Open Quantum Materials Database"}, "values": {"band_gap_eV": 0.0}, "ground_state": {"method": "r²SCAN", "program": "dft", "energy_above_hull_meV_per_atom": 1, "band_gap_eV": 0.0, "magnetic_order": "none"}, "run_times": {"this_property": ["HSE06 single point with band energies (20 atoms, 48 k-points, bands at 7 k-points): 4.0 min on 16 vCPUs (AMD EPYC).", "HSE06 single point (20 atoms, 48 k-points): 1.7 min on 16 vCPUs (AMD EPYC).", "Together these used 91 vCPU-minutes."]}}